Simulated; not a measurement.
{"material": "amorphous Sn₆₆Zn₃₄ oxide", "nominal_atomic_percent": {"O": 62.41, "Sn": 24.81, "Zn": 12.78}, "how_its_cells_were_made": "The learned potential PET-MAD-S 1.6 cooled 6 melts of about 101 atoms (starting temperature 3400 to 3700 K) at 74 to 82 K/ps, with its pressure corrected to DFT's, to 45% of their starting temperature, and then to 300 K in a few ps. VASP, in r²SCAN+rVV10 without spin, then relaxed each glass's atoms and volume at 0 K. Springs kept the hot anions from pairing. So fast a quench leaves more disorder than a real glass has, and the composition may really crystallise or unmix.", "cells": 6, "density": {"method": "The volume that VASP's r²SCAN+rVV10 gave after the learned potential's quench.", "known_error": "It was 4% from the measured density (root mean square) in 45 oxide glasses and dense films.", "g_per_cm3": 6.34}, "thermal_conductivity": {"method": "Calculated by the harmonic theory of Allen and Feldman, in r²SCAN+rVV10 without spin, by our plane-wave PAW DFT code. That relaxed each cell's atoms again at its volume, to 0.003 eV/Å, and found its force constants by perturbation theory, at 500 eV and Γ. They were interpolated to 4×4×4 wavevectors, with the long-ranged forces of the Born charges. A mode's diffusivity sums its couplings to the others by the heat flux, and we gave that sum's delta function a Gaussian's standard deviation of 1 meV, which is four spacings of the lower half of the modes. The modes have Bose–Einstein statistics, and the structure is frozen at every temperature. Anharmonicity, the long free paths of sound waves, any electrons' heat and a film's interfaces are left out.", "known_error": "It usually reads low, and it failed its check on films. For about 55 bulk oxide glasses at room temperature, it gave a median 0.8 of the measured value, and 0.65 to 1.1 for eight in ten. About a quarter of those were measured as diffusivities, which we multiplied by our own heat capacities. For 19 oxide and nitride films the median was 0.8 too, but that range was 0.5 to 1.6, and it predicted the changes between one laboratory's films no better than assuming none. In–Zn and In–Ga–Zn oxides read 0.45 to 0.75, and no oxide of Hf or Zr could be checked. Other temperatures are nearly unchecked, and the cold values can be much lower still, as Si₃N₄'s was at 100 K.", "numerical_tests": "In tests on three to fourteen oxide cells each, other k-points, a higher cutoff or HSE06 moved the value at 300 K by under 2%. Twice the atoms moved Al₂O₃'s by 2%, and SiO₂'s by −1 ± 8%. VASP's force constants, with our own sum, agreed within 3% in two cells.", "cautions": ["Some of these results are doubtful; see the notes after them."], "at_300_k_w_per_m_k": 0.823, "its_standard_error_over_the_cells": 0.009, "by_cell_at_300_k_w_per_m_k": {"1": 0.813, "2": 0.857, "3": 0.827, "4": 0.834, "5": 0.797, "6": 0.807}, "thermal_diffusivity_at_300_k_mm2_per_s": 0.324, "by_temperature_w_per_m_k": {"100 K": 0.451, "150 K": 0.599, "200 K": 0.702, "250 K": 0.773, "300 K": 0.823, "400 K": 0.884, "500 K": 0.917, "600 K": 0.937}, "notes_on_the_results": {"cautions": ["In cell 3, some interpolated modes away from Γ are imaginary, and are left out."]}}, "minimum_thermal_conductivity": {"method": "Cahill and Pohl's formula, for comparison, with the speeds of sound from Voigt's averages of VASP's r²SCAN+rVV10 elastic constants. For those a learned potential proposed how the ions follow a strain.", "known_error": "For about 75 oxides and nitrides, the value at 300 K was a median 1.0 times the measured one, and 0.7 to 1.6 for eight in ten. Such cells' Young's moduli average about a fifth under the measured ones, so the speeds are probably a tenth low.", "longitudinal_and_transverse_speeds_km_per_s": [5.38, 2.76], "at_300_k_w_per_m_k": 0.99, "at_high_temperature_w_per_m_k": 1.1}, "thermodynamics": {"method": "Our harmonic sums over the same r²SCAN+rVV10 modes of our DFT code, at constant volume.", "known_error": "They weren't checked against measurements. They leave out anharmonicity, expansion, the glass transition and the configurational entropy.", "heat_capacity_j_per_g_k": {"100 K": 0.173, "150 K": 0.255, "200 K": 0.319, "250 K": 0.366, "300 K": 0.4, "400 K": 0.444, "500 K": 0.469, "600 K": 0.483}, "vibrational_entropy_at_300_k_j_per_k_and_mole_of_atoms": 20.6, "zero_point_energy_mev_per_atom": 65.8}, "vibrations": {"method": "Our sums over the same harmonic r²SCAN+rVV10 modes and Allen–Feldman diffusivities of our DFT code, with the cells pooled. A participation ratio is 1 where all atoms share a mode's energy equally.", "known_error": "They weren't checked against measurements. In four cells of various glasses, VASP's wavenumbers agreed within about 5 cm⁻¹ (root mean square). So small a cell describes the lowest band poorly, and overstates a localised mode's participation ratio.", "columns": ["per cent of the modes", "their mean diffusivity in mm²/s", "per cent of the conductivity at 300 K", "their mean participation ratio at Γ", "per cent of the infrared intensity at Γ, by the Born charges of every cell"], "by_wavenumber_per_cm": {"0 to 50": [1.3, 1.05, 5.5, 0.14, 0.1], "50 to 100": [8.3, 0.481, 15.8, 0.27, 1.1], "100 to 150": [11.2, 0.416, 18.2, 0.32, 2.2], "150 to 200": [9.6, 0.395, 14.4, 0.39, 4.3], "200 to 250": [9.4, 0.339, 11.7, 0.4, 6.4], "250 to 300": [8.1, 0.254, 7.2, 0.38, 7.6], "300 to 350": [6.2, 0.199, 4.1, 0.32, 10.1], "350 to 400": [5.7, 0.205, 3.6, 0.25, 10.5], "400 to 450": [5.7, 0.226, 3.7, 0.24, 11.0], "450 to 500": [6.2, 0.258, 4.3, 0.26, 12.9], "500 to 550": [6.3, 0.25, 3.8, 0.26, 10.5], "550 to 600": [5.8, 0.24, 3.1, 0.25, 7.7], "600 to 650": [4.9, 0.233, 2.3, 0.21, 6.2], "650 to 700": [4.8, 0.17, 1.5, 0.17, 4.6], "700 to 750": [3.9, 0.112, 0.7, 0.11, 3.0], "750 to 800": [1.9, 0.053, 0.1, 0.06, 1.4], "800 to 850": [0.6, 0.02, 0.0, 0.02, 0.5]}}, "dielectric_response": {"method": "Perturbation theory in r²SCAN+rVV10 by our DFT code, on a shifted 2×2×2 mesh, with the ions' part from the harmonic modes at Γ. One soft mode can dominate that part in a cell, so these are medians over every cell.", "known_error": "These weren't themselves checked against measurements. In 356 oxide cells both constants were a median 2% above those of a method in VASP, whose static constant erred by about 25% against measured oxides. That one was 1.6 to 1.8 times too high for five of nine films with much La or Zr, and only 0.4 to 0.6 of the four highest measured constants, those of Nb₂O₅, SrTa₂O₆, LaLuO₃ and a bismuth borate.", "electronic_dielectric_constant": 4.28, "static_dielectric_constant": 14.0, "mean_born_charges_e": {"O": -2.07, "Sn": 4.06, "Zn": 2.23}}, "run_times": ["r²SCAN+rVV10 relaxation, perturbation theory with a field and Allen–Feldman sums in our DFT code, 6 runs (99 to 101 atoms): 553 to 705 s each on 16 vCPUs (AMD EPYC, Intel Xeon)."]}